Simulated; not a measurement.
{"formula": "La2CoMnO6", "space_group": "R-3", "property": "phonon spectrum", "method": {"name": "harmonic phonons by finite displacements in r²SCAN+U", "program": "The DFT code for the forces and phonopy 4.13 for the interpolation, with our own scripts for the force constants and sums", "known_error": "In our tests of r²SCAN on magnetic insulators, mostly with a U, the highest optical frequency at Γ, without any longitudinal shift, was typically 1% from the measured one and at worst 35% (17 crystals), and the entropy, which lacks the spins' part, up to 22% too low (4)."}, "notes": ["Those differ slightly, which adds to the error of any difference between the runs, and can by itself fail a check.", "The force constants are from frozen waves at 4 distinct wavevectors, on a superlattice that is at least 10 Å across.", "The LO–TO splitting is from Born charges and ε∞ found by perturbation theory with PBEsol+U, on the crystal as relaxed in PBEsol+U, with a U of 3.32 eV on Co and 3.9 eV on Mn, so the longitudinal modes and the highest frequency are less sure than the rest.", "The sums over the modes are given whether or not the crystal survives to each temperature, and leave out anharmonicity, thermal expansion and the spins' part.", "An instability between the calculated wavevectors could be missed, as could a weak one to a uniform strain.", "The Debye temperature is that of a Debye spectrum with the same mean frequency, and can lie far from the usual one, which rests on the sound waves.", "The dispersion's lines are in the reciprocal axes of the conventional cell, and run from Γ up to the wave that doubles the primitive cell. A point with * is interpolated, which is least sure for the lowest branches, and can make a real mode imaginary. At ζ = 0 the longitudinal modes have their shift for that direction.", "Wavevectors q are in the reciprocal axes of the conventional cell.", "The remaining notes are on the crystal's structure and ground state.", "In our tests on oxides, the gap in r²SCAN with a U missed measured ones by 0.5 eV on average, and was about as often too wide as too narrow.", "r²SCAN+U can choose the wrong magnetic order, or give one to a crystal that really has none."], "values": {"has_imaginary_modes": false, "highest_frequency_cm-1": 669, "optical_frequencies_at_gamma_cm-1": [46, 46, 117, 123, 160, 160, 167, 167, 249, 249, 258, 276, 303, 303, 375, 385, 411, 416, 416, 427, 427, 498, 498, 546, 578, 578, 640], "frequencies_at_zone_boundary_cm-1": {"q = (0, 1/2, 1)": [60, 80, 95, 108, 123, 124, 169, 170, 178, 209, 214, 233, 262, 270, 294, 315, 323, 339, 370, 385, 416, 439, 482, 495, 500, 547, 571, 579, 596, 626], "q = (1/2, 0, 1/2)": [77, 86, 98, 103, 107, 120, 144, 152, 170, 182, 233, 240, 252, 256, 269, 306, 318, 356, 360, 401, 413, 417, 486, 493, 498, 517, 542, 557, 647, 669], "q = (0, 0, 3/2)": [100, 100, 101, 101, 116, 120, 184, 184, 198, 198, 235, 249, 250, 250, 304, 319, 319, 352, 406, 406, 425, 425, 441, 455, 492, 492, 558, 558, 635, 667]}, "dispersion_cm-1": {"(ζ, 0, 0)": {"ζ = 0": [0, 0, 0, 46, 46, 117, 123, 160, 167, 167, 192, 249, 257, 258, 276, 303, 329, 375, 385, 411, 416, 427, 427, 476, 498, 498, 546, 578, 639, 640], "ζ = 3/4*": [84, 91, 102, 103, 122, 126, 165, 168, 179, 192, 211, 242, 256, 269, 289, 305, 324, 358, 378, 404, 409, 421, 470, 479, 499, 505, 546, 578, 632, 652], "ζ = 3/2": [60, 80, 95, 108, 123, 124, 169, 170, 178, 209, 214, 233, 262, 270, 294, 315, 323, 339, 370, 385, 416, 439, 482, 495, 500, 547, 571, 579, 596, 626]}, "(ζ, ζ, 0)": {"ζ = 0": [0, 0, 0, 46, 46, 117, 123, 160, 167, 167, 192, 249, 257, 258, 276, 303, 329, 375, 385, 411, 416, 427, 427, 476, 498, 498, 546, 578, 639, 640], "ζ = 1/3*": [71, 87, 89, 103, 119, 130, 158, 169, 178, 202, 223, 230, 247, 259, 296, 306, 309, 354, 367, 396, 412, 428, 485, 498, 504, 530, 543, 567, 638, 643], "ζ = 1/2": [60, 80, 95, 108, 123, 124, 169, 170, 178, 209, 214, 233, 262, 270, 294, 315, 323, 339, 370, 385, 416, 439, 482, 495, 500, 547, 571, 579, 596, 626]}, "(0, 0, ζ)": {"ζ = 0": [0, 0, 0, 46, 46, 117, 160, 160, 167, 167, 186, 249, 249, 276, 299, 303, 303, 375, 401, 416, 416, 416, 427, 427, 498, 498, 578, 578, 620, 640], "ζ = 3/4*": [66, 66, 95, 95, 110, 113, 168, 168, 179, 179, 186, 255, 255, 276, 296, 307, 307, 371, 409, 409, 420, 428, 428, 434, 494, 494, 569, 569, 626, 655], "ζ = 3/2": [100, 100, 101, 101, 116, 120, 184, 184, 198, 198, 235, 249, 250, 250, 304, 319, 319, 352, 406, 406, 425, 425, 441, 455, 492, 492, 558, 558, 635, 667]}}, "density_of_states": {"bin_width_cm-1": 40, "percent_of_modes": [0, 4, 12, 6, 10, 6, 8, 9, 4, 5, 9, 3, 9, 5, 3, 3, 3]}, "mean_frequency_cm-1": 317, "mean_frequency_by_element_cm-1": {"La": 125, "Co": 239, "Mn": 348, "O": 388}, "debye_temperature_of_the_mean_frequency_K": 607, "widest_gap_cm-1": 15, "branch_groups": [{"branches": 17, "range_cm-1": [0, 329], "kinetic_energy_percent": {"O": 40, "La": 35, "Co": 17}}, {"branches": 11, "range_cm-1": [339, 580], "kinetic_energy_percent": {"O": 84, "Mn": 13}}, {"branches": 2, "range_cm-1": [595, 669], "kinetic_energy_percent": {"O": 92}}], "zero_point_energy_meV_per_atom": 58.9, "vibrational_free_energy_meV_per_atom": {"50 K": 59, "100 K": 57, "200 K": 46, "298 K": 28, "600 K": -66, "1000 K": -248}, "vibrational_entropy_J_per_K_mol_atoms": {"50 K": 1.6, "100 K": 5.7, "200 K": 14.4, "298 K": 21.7, "600 K": 37.2, "1000 K": 49.4}, "isochoric_heat_capacity_J_per_K_mol_atoms": {"50 K": 3.5, "100 K": 8.9, "200 K": 16.4, "298 K": 20.0, "600 K": 23.5, "1000 K": 24.4}, "isochoric_specific_heat_at_298_K_J_per_g_K": 0.411, "mean_on_site_force_constant_N_per_m": {"La": 166, "Co": 219, "Mn": 456, "O": 166}, "rms_displacement_along_one_axis_at_298_K_Å": {"La": 0.074, "Co": 0.062, "Mn": 0.055, "O": 0.093}, "rms_displacement_along_one_axis_at_0_K_Å": {"La": 0.034, "Co": 0.037, "Mn": 0.034, "O": 0.06}, "rms_displacement_by_axis_at_298_K_Å": {"La": {"c": 0.076, "perpendicular to c": 0.073}, "Co": {"c": 0.062, "perpendicular to c": 0.061}, "Mn": {"c": 0.055, "perpendicular to c": 0.054}, "O": {"c": 0.102, "perpendicular to c": 0.089}}}, "measured": ["Measured on La2MnCoO6 (P21/c): highest zone-centre phonon 646 cm⁻¹ (polycrystal, 300 K, Raman)."], "structure": {"cell": {"a": 5.541, "c": 13.311}, "sites": [["La", "6c", 0, 0, 0.2511], ["Co", "3a", 0, 0, 0], ["Mn", "3b", 0, 0, 0.5], ["O", "18f", 0.0142, 0.444, 0.2481]], "relaxed_in": "r²SCAN+U (U = 2.3 eV on Co and 1.7 eV on Mn)", "starting_structure": "a calculated one from the Open Quantum Materials Database"}, "ground_state": {"method": "r²SCAN+U", "program": "dft", "energy_above_hull_meV_per_atom": 0, "magnetic_order": "ferromagnetic"}, "notes_on_the_results": {"notes": ["The optical frequencies at Γ are without the shift of the longitudinal modes, which takes none above the highest.", "The zone's boundary is listed only where a wave doubles the cell. The softest mode there has 73% of its kinetic energy on La and 27% on O. O moves furthest.", "The forces are those of its calculated ferromagnetic order at 0 K."]}, "run_times": {"this_property": ["r²SCAN+U single point (10 atoms, 6×6×6 k-mesh, spin-polarised): 18 s on 4 vCPUs (AMD EPYC).", "r²SCAN+U single point, 50 runs (spin-polarised): from 25 s (10 atoms, 6×6×6 k-mesh) to 89 s (20 atoms, 108 k-points) on 16 vCPUs (AMD EPYC), summing to 42 min.", "PBEsol+U single point (10 atoms, 80 k-points, spin-polarised): 10 s on 4 vCPUs (AMD EPYC).", "PBEsol+U search for the lowest filling of the orbitals, 2 runs (10 atoms, 3×3×3 k-mesh, spin-polarised, light settings): 4 to 22 s each on 4 vCPUs (AMD EPYC).", "PBEsol+U single point, 4 runs (10 atoms, spin-polarised): from 6 s (50 k-points, light settings) to 14 s (7×7×7 k-mesh) on 4 vCPUs (AMD EPYC), summing to 33 s.", "PBEsol+U relaxation (10 atoms, 80 k-points, spin-polarised, 6 steps): 15 s on 4 vCPUs (AMD EPYC).", "PBEsol+U single point with band energies (10 atoms, 7×7×7 k-mesh, bands at 93 k-points, spin-polarised): 8 s on 16 vCPUs (AMD EPYC).", "PBEsol+U single point with band energies (10 atoms, 7×7×7 k-mesh, bands at 30 k-points, spin-polarised): 20 s on 4 vCPUs (AMD EPYC).", "PBEsol+U DFPT permittivity and Born charges with their ground state (10 atoms, 6×6×6 k-mesh, 8×8×8 k-mesh for the field's response in a reduced basis, 10×10×10 k-mesh for the sum of the electric susceptibility, spin-polarised): 2.4 min on 16 vCPUs (AMD EPYC).", "phonopy, phonon spectrum and thermal properties from given force constants (10 atoms): 4 s on 4 vCPUs (Intel Xeon).", "phonopy, phonon density of states from given force constants (10 atoms): 3 s on 4 vCPUs (Intel Xeon).", "phonopy, phonon dispersion from given force constants (10 atoms): 2 s on 4 vCPUs (Intel Xeon).", "Together these used 12 vCPU-hours."]}}